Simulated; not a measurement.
{"material": "amorphous B₅₄Si₄₆ at 2.346 g/cm³", "family": "covalent amorphous films", "design": {"base": "B", "second": "Si", "second_percent": 46, "third": null, "third_percent": 0, "fourth": null, "fourth_percent": 0, "packing": 99}, "nominal_atomic_percent": {"B": 54.0, "Si": 46.0}, "method": "One cell of this glass, which learned potentials quenched from the melt and DFT then relaxed. One cell's values scatter about the glass's. Springs hindered gas molecules from forming while it was hot, and where there is Si they also hinder any O from bonding to C or H. The density is an input. So fast a quench leaves far more dangling bonds than a real film has, and the composition may really crystallise or unmix. VASP then calculated the cells in r²SCAN+rVV10 at one k-point, without spin. A cell counts as relaxed if no force is over 0.15 eV/Å. A learned potential proposes how the ions follow a strain or a field, and directions in which it slides are pinned. That can leave one cell's modulus a fifth too high. The moduli are Voigt's averages, an upper bound. Neighbours are counted within 0.4 Å of the sum of their covalent radii but not across four-membered rings, and their means are over the atoms other than hydrogen. The mean bond length averages each kind of bond's median, and leaves out bonds to hydrogen. The formation energy is from the elements' crystals and molecules, whose runs had their own cutoff and k-meshes, with no correction. The electrons' responses are plain r²SCAN's. The spectrum is of independent electrons on a finer mesh, with the empty bands raised by HSE06's shift. The index is at 633 nm, from ε∞ in a finite field, with that spectrum's dispersion. A defect's absorption can pull a cell's index below √ε∞.", "check_against_measurements": {"summary": "Against measurements on deposited films, at their measured densities, this method's mean error, and its root-mean-square error in a change, were: Young's modulus 15% high and 31% (9 cases, and 4 with no value); index 31% high and 76% (10 cases, and 7 with no value); dielectric constant κ 4% low and 23% (13 cases, and 1 with no value). Over amorphous materials of all sorts, they were 1% high and 2% for 50 bond lengths, and 1% high and 13% for 53 coordination numbers. The index did no better than predicting no change. No formation energy or thermal conductivity was compared.", "properties": {"Young's modulus": {"bar": "missed, with an error in a change of 31%, against a bar of 22% and 143% for predicting no change", "least_change_taken_as_resolved": "37%"}, "dielectric constant κ": {"bar": "missed, with an error in a change of 23%, against a bar of 15% and 40% for predicting no change", "least_change_taken_as_resolved": "27%"}, "mean bond length": {"bar": "missed, with an error in a change of 2.7% among films, against a bar of 2% and 22% for predicting no change", "least_change_taken_as_resolved": "4%"}, "mean coordination number": {"bar": "missed, with an error in a change of 13% (15% among films), against a bar of 10% and 69% for predicting no change", "least_change_taken_as_resolved": "17%"}}, "failed": {"refractive index": "an error in a change of 76%, against a bar of 3.5% and 18% for predicting no change"}}, "atoms_in_the_cell": {"B": 54, "Si": 46}, "density_g_per_cm3": 2.346, "youngs_modulus_gpa": 161.462, "mean_coordination": 4.92, "mean_bond_length_angstrom": 2.033, "formation_energy_ev_per_atom": 0.334, "pressure_gpa": -4.508, "bulk_modulus_gpa": 99.269, "shear_modulus_gpa": 65.693, "hse06_gap_between_levels_at_gamma_ev": 0.235, "failures": ["It gave no response to a field. Its gap in r²SCAN is under 0.25 eV, which is too narrow for a finite field."], "structure_from_the_learned_potential": {"cubic_cell_side_angstrom": 10.991, "positions_angstrom": {"B": [[8.767, 7.509, 5.884], [0.142, 2.831, 10.735], [2.919, 10.279, 5.269], [10.612, 4.6, 8.564], [10.883, 6.552, 0.962], [9.397, 8.957, 6.815], [5.316, 8.899, 10.038], [3.911, 1.382, 7.631], [6.558, 0.859, 8.767], [5.507, 9.398, 7.148], [1.246, 10.103, 4.969], [9.715, 5.73, 1.875], [6.816, 10.388, 7.864], [10.553, 1.425, 9.739], [7.916, 10.74, 2.284], [3.702, 4.701, 9.038], [4.913, 2.262, 6.438], [4.72, 5.159, 7.648], [10.476, 7.279, 10.487], [7.465, 7.255, 8.527], [8.074, 9.133, 1.45], [0.077, 1.993, 5.151], [7.784, 6.386, 6.888], [8.801, 2.854, 2.017], [7.794, 9.022, 5.368], [10.26, 3.131, 9.342], [5.824, 3.698, 7.288], [2.111, 3.58, 6.967], [3.108, 8.507, 2.813], [2.892, 5.043, 7.559], [5.925, 8.754, 5.532], [8.269, 10.286, 6.689], [9.607, 3.516, 7.669], [9.04, 7.404, 7.624], [8.278, 3.838, 3.341], [0.866, 3.991, 9.668], [9.786, 0.333, 10.835], [6.657, 10.258, 6.107], [3.09, 2.255, 6.334], [10.364, 2.099, 6.825], [7.007, 7.316, 5.494], [3.798, 2.602, 9.153], [0.173, 1.268, 0.369], [9.852, 4.073, 2.521], [2.292, 8.882, 4.264], [5.435, 2.179, 8.203], [6.734, 10.271, 1.246], [2.261, 3.728, 8.707], [2.361, 2.13, 7.959], [5.216, 3.856, 8.917], [9.298, 6.088, 0.245], [9.296, 5.234, 3.542], [0.179, 8.288, 0.819], [6.267, 8.704, 8.612]], "Si": [[3.972, 1.493, 10.9], [9.78, 7.983, 2.303], [10.681, 0.111, 3.97], [0.216, 3.861, 6.389], [0.197, 3.76, 4.018], [1.991, 0.515, 0.906], [2.081, 9.101, 1.094], [2.084, 1.266, 4.881], [10.041, 6.831, 4.456], [7.796, 2.83, 4.992], [5.097, 2.206, 2.04], [3.348, 8.401, 10.176], [5.718, 10.843, 10.539], [0.361, 9.813, 6.901], [6.194, 4.514, 10.59], [2.233, 8.839, 8.086], [8.105, 1.233, 10.005], [9.486, 9.335, 10.921], [8.723, 9.716, 3.724], [5.902, 0.208, 2.959], [4.717, 7.303, 2.437], [2.782, 1.871, 2.667], [1.265, 5.151, 0.346], [9.131, 0.999, 5.769], [2.623, 4.138, 1.988], [2.273, 4.986, 4.114], [4.623, 5.205, 1.258], [3.755, 10.351, 7.158], [5.995, 6.267, 4.092], [8.391, 9.138, 8.672], [7.474, 6.511, 10.436], [9.526, 4.019, 0.409], [4.458, 9.492, 4.174], [9.531, 0.991, 1.904], [1.443, 7.082, 4.894], [0.552, 1.011, 8.028], [6.138, 1.09, 5.226], [7.407, 2.771, 0.58], [3.27, 6.038, 10.473], [1.742, 6.714, 7.255], [3.871, 4.161, 5.875], [6.271, 4.118, 3.159], [5.783, 7.077, 7.277], [6.236, 8.188, 0.779], [10.651, 6.611, 8.565], [7.781, 4.273, 6.893]]}}, "structure_relaxed_by_dft": {"cubic_cell_side_angstrom": 10.991, "positions_angstrom": {"B": [[8.774, 7.494, 5.864], [0.246, 2.668, 10.625], [2.992, 10.311, 5.346], [10.595, 4.652, 8.624], [10.858, 6.686, 0.918], [9.353, 8.976, 6.763], [5.248, 8.926, 10.055], [3.879, 1.405, 7.664], [6.56, 0.924, 8.751], [5.477, 9.434, 7.241], [1.298, 10.15, 4.996], [10.031, 5.402, 1.588], [6.778, 10.442, 7.894], [10.529, 1.382, 9.68], [8.085, 10.5, 2.237], [3.656, 4.697, 9.088], [4.883, 2.262, 6.472], [4.681, 5.145, 7.665], [10.464, 7.372, 10.46], [7.472, 7.258, 8.529], [8.052, 8.99, 1.144], [0.044, 1.976, 5.163], [7.785, 6.383, 6.868], [8.851, 2.723, 2.01], [7.827, 9.069, 5.499], [10.186, 3.213, 9.433], [5.83, 3.692, 7.332], [2.052, 3.591, 7.004], [3.186, 8.428, 2.857], [2.837, 5.049, 7.591], [5.904, 8.75, 5.626], [8.215, 10.325, 6.769], [9.568, 3.508, 7.704], [9.042, 7.388, 7.6], [8.335, 3.812, 3.269], [0.823, 4.013, 9.754], [9.756, 0.284, 10.763], [6.588, 10.285, 6.162], [3.052, 2.26, 6.364], [10.317, 2.116, 6.815], [7.008, 7.346, 5.514], [3.738, 2.632, 9.17], [0.168, 1.155, 0.324], [9.921, 3.949, 2.512], [2.37, 8.999, 4.269], [5.396, 2.192, 8.225], [6.795, 10.162, 1.164], [2.213, 3.726, 8.746], [2.305, 2.117, 7.972], [5.187, 3.875, 8.946], [9.343, 6.152, 0.231], [9.382, 5.271, 3.334], [0.143, 8.374, 0.993], [6.245, 8.733, 8.674]], "Si": [[3.955, 1.461, 10.873], [9.595, 8.446, 2.31], [10.756, 0.231, 4.008], [0.149, 3.905, 6.427], [0.259, 3.753, 4.092], [2.008, 0.466, 0.926], [2.066, 9.049, 1.171], [2.14, 1.243, 4.892], [9.932, 6.945, 4.278], [7.763, 2.895, 4.968], [5.144, 2.058, 2.0], [3.311, 8.405, 10.2], [5.764, 10.854, 10.5], [0.334, 9.829, 6.861], [6.223, 4.481, 10.616], [2.189, 8.864, 8.092], [8.046, 1.22, 10.029], [9.483, 9.296, 10.704], [8.721, 10.012, 4.011], [5.912, 0.031, 2.915], [4.805, 7.258, 2.437], [2.805, 1.855, 2.674], [1.275, 5.224, 0.363], [9.05, 1.007, 5.814], [2.625, 4.133, 1.983], [2.32, 5.031, 4.099], [4.673, 5.162, 1.29], [3.74, 10.382, 7.229], [6.237, 6.32, 3.993], [8.371, 9.146, 8.608], [7.512, 6.445, 10.422], [9.574, 3.814, 0.367], [4.486, 9.457, 4.242], [9.591, 0.871, 1.887], [1.407, 7.124, 4.789], [0.496, 0.962, 7.972], [6.088, 1.121, 5.222], [7.367, 2.711, 0.674], [3.29, 6.075, 10.536], [1.733, 6.752, 7.224], [3.809, 4.161, 5.915], [6.289, 4.141, 3.138], [5.78, 7.136, 7.291], [6.214, 8.114, 0.712], [10.621, 6.628, 8.553], [7.768, 4.285, 6.902]]}}, "run_times": ["melt and quenches on learned NEPs in LAMMPS, and an anneal on PET-MAD-S 1.6, 6 runs (100 atoms): 3,920 to 4,036 s each on 4 vCPUs (AMD EPYC).", "r²SCAN+rVV10 relaxation in VASP, 6 runs (100 atoms): 272 to 557 s each on 16 vCPUs (AMD EPYC, Intel Xeon).", "r²SCAN response to a field in VASP, 2 runs (100 atoms): 1,123 to 1,375 s each on 16 vCPUs (AMD EPYC).", "r²SCAN+rVV10 force constants in VASP, 2 runs (100 atoms): 297 to 467 s each on 16 vCPUs (AMD EPYC, Intel Xeon).", "r²SCAN+rVV10 elastic constants in VASP, 6 runs (100 atoms): 546 to 952 s each on 16 vCPUs (AMD EPYC, Intel Xeon).", "HSE06 levels in VASP, 4 runs (100 atoms): 41 to 59 s each on 16 vCPUs (AMD EPYC, Intel Xeon).", "r²SCAN optical spectrum in VASP, 4 runs (100 atoms): 117 to 233 s each on 16 vCPUs (AMD EPYC, Intel Xeon).", "r²SCAN response to a field in VASP, with no result, 2 runs: 50 to 1,450 s each on 16 vCPUs (AMD EPYC)."]}